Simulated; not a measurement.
{"formula": "Bi2O2(SO3)", "space_group": "P1", "property": "a calculation that gave no result", "of": {"calculation": "band gap's change with temperature"}, "method": {"name": "the non-adiabatic theory of Allen, Heine and Cardona, with r²SCAN's electrons and harmonic phonons from displaced atoms in a supercell", "program": "VASP 6.6.1, and our DFT code for the ground state and the response to a field"}, "notes": ["The remaining notes are on the crystal's structure and ground state.", "With spin–orbit coupling a gap in r²SCAN is usually too narrow, so it needn't be nearer the real one than the gap without."], "structure": {"cell": {"a": 4.154, "b": 4.244, "c": 6.966, "alpha": 105.49, "beta": 99.94, "gamma": 91.96}, "sites": [["Bi", "1a", 0, 0, 0], ["Bi", "1a", 0.4468, 0.3031, 0.6461], ["S", "1a", 0.7728, 0.5713, 0.3531], ["O", "1a", 0.1379, 0.5208, 0.3791], ["O", "1a", 0.5254, 0.8237, 0.8094], ["O", "1a", 0.644, 0.3762, 0.128], ["O", "1a", 0.7464, 0.9236, 0.355], ["O", "1a", 1.0029, 0.3303, 0.8113]], "relaxed_in": "r²SCAN", "starting_structure": "a calculated one from the Alexandria database"}, "ground_state": {"method": "r²SCAN", "program": "our DFT code", "energy_above_hull_meV_per_atom": 102, "magnetic_order": "none"}, "notes_on_the_results": {"notes": ["In r²SCAN it has an imaginary phonon, of 3i meV, away from Γ, so there are no harmonic vibrations to average over. So soft a mode depends on the functional and the meshes, and needn't mean that the crystal distorts. That phonon's wave vector is (0.25, −0.5, 0.25), in the reciprocal axes of the cell that is given.", "The remaining notes are on the crystal's structure and ground state.", "Without spin–orbit coupling, a wide gap in r²SCAN of an oxide of Bi is typically within about 10% of the measured edge of absorption."]}, "run_times": {"this_calculation": ["Our DFT code, r²SCAN single point (8 atoms, 90 k-points): 5 s on 4 vCPUs (AMD EPYC 9R45).", "Our DFT code, r²SCAN DFPT permittivity and Born charges with their ground state (8 atoms, 90 k-points, further k-points of its own for the field's response): 14 s on 16 vCPUs (AMD EPYC).", "The learned potential PET-OMAD, relaxation, and quasi-harmonic phonons in supercells (8-atom unit cell): 2.2 min on 4 vCPUs (AMD EPYC).", "The learned potential PET-MAD, relaxation, and quasi-harmonic phonons in supercells (8-atom unit cell): 3.1 min on 4 vCPUs (AMD EPYC)."]}}